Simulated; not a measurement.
{"formula": "Ag2V3PoS6", "space_group": "P-62m", "property": "electric field gradients and quadrupole couplings", "method": {"name": "r²SCAN", "program": "dft", "known_error": "In our tests on 74 crystals, none a known magnet or with a U, 83 quadrupole couplings lay typically 10% from the measured ones, but small ones can be far off, and in four salts with nearly degenerate d orbitals Fe's Mössbauer splittings were mostly 1.6 to 3 times too large."}, "notes": ["The gradients are for atoms at rest. Vzz is the tensor's principal value of largest size. A coupling is the size of eQVzz/h, for the isotope's tabulated quadrupole moment Q (Stone, IAEA, INDC(NDS)-0833, 2021). A site's number counts its element's sites in the structure's order.", "Spin–orbit coupling is left out, which can move the gradients at and beside Po. In our tests it moved some heavy elements' by next to nothing, and Bi's in Bi₂Se₃ by over half.", "We haven't compared a gradient at Po with measurement, so the known error doesn't cover it.", "The remaining notes are on the crystal's structure and ground state.", "Nearly all the compounds of Po from which the hull is built are copies of like elements' compounds, so a missing competing phase is likelier than usual.", "Without spin–orbit coupling, the gap in r²SCAN of a compound of Pb, Bi or Po can be far wider than the real one, as it is in PbTe and Bi₂Te₃.", "r²SCAN can choose the wrong magnetic order, or give one to a crystal that really has none."], "caution": "The crystal's structure or ground state is in some doubt; see the notes after the results.", "structure": {"cell": {"a": 5.603, "c": 8.131}, "sites": [["Ag", "2c", "1/3", "2/3", 0], ["V", "3g", 0.3442, 0, 0.5], ["Po", "1a", 0, 0, 0], ["S", "2e", 0, 0, 0.332], ["S", "4h", "1/3", "2/3", 0.3186]], "relaxed_in": "r²SCAN", "starting_structure": "a calculated one, made by putting other elements into a structure from the Materials Project or the Crystallography Open Database, with its cell estimated from like compounds, by learned potentials and a fit to DFT's volumes"}, "values": {"sites": {"Ag": {"Vzz_1e21_V_per_m2": -8.51, "asymmetry": 0.03}, "V": {"Vzz_1e21_V_per_m2": -4.66, "asymmetry": 0.56, "Vzz_axis": "along c", "isotope": "51V", "quadrupole_coupling_size_MHz": 5.85, "highest_NQR_line_MHz": 1.21}, "Po": {"Vzz_1e21_V_per_m2": 188, "asymmetry": 0.02}, "S1": {"Vzz_1e21_V_per_m2": 3.99, "asymmetry": 0.07, "isotope": "33S", "quadrupole_coupling_size_MHz": 6.7, "highest_NQR_line_MHz": 3.35}, "S2": {"Vzz_1e21_V_per_m2": 0.86, "asymmetry": 0.76, "isotope": "33S", "quadrupole_coupling_size_MHz": 1.45, "highest_NQR_line_MHz": 0.792}}}, "ground_state": {"method": "r²SCAN", "program": "dft", "energy_above_hull_meV_per_atom": 0, "magnetic_order": "antiferromagnetic"}, "notes_on_the_results": {"notes": ["By Löwdin's projections, V's d orbitals hold 3.88 electrons, and dxy + dx²−y² − (dxz + dyz)/2 − dz² is −0.11, with z along the axis of Vzz. These counts move charge from anions to cations, so they compare only between sites with like neighbours, and to about 0.03 electron. A positive imbalance makes Vzz more positive, but uneven p orbitals, which aren't counted, often outweigh it.", "The gradients are those of the magnetic state, whose order, uneven filling of the orbitals or slight distortion can give a site a gradient or an asymmetry that the structure's symmetry forbids. Where it makes a site's atoms differ, the largest is given. Vzz runs from −4.66 to −4.20 at V. An NQR line leaves out the hyperfine field of that order, which would split it.", "The remaining notes are on the crystal's structure and ground state.", "In its magnetic order, a distortion shifts atoms by up to 0.02 Å, which is averaged out in the structure that is given.", "The ground state's band edges weren't searched for again with spin–orbit coupling, so its gap with that may be too wide."]}, "run_times": {"this_property": ["r²SCAN single point with electric field gradients (24 atoms, 90 k-points, spin-polarised): 88 s on 16 vCPUs (AMD EPYC).", "r²SCAN single point (24 atoms, 90 k-points, spin-polarised): 95 s on 16 vCPUs (AMD EPYC).", "Together these used 49 vCPU-minutes."]}}